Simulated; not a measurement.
{"formula": "MgGeI4", "space_group": "C2/m", "property": "effective masses", "method": {"name": "r²SCAN+rVV10 without spin–orbit coupling or phonons, as the bare bands' conductivity masses, averaged over each edge's carriers at 300 K", "program": "The DFT code and BoltzTraP2 26.3.1", "known_error": "In our tests against HSE06 with spin–orbit coupling, r²SCAN's mean masses were 8% off for the electrons of 12 semiconductors and 13% off for the holes of nine, which were mostly too light."}, "notes": ["The layers lie in the bc plane.", "A carrier's mass is the harmonic mean over directions.", "The distance to the next band is the least at one k-point, among the states within 0.1 eV of the edge.", "Spin–orbit coupling on its heavy atoms can change the masses markedly.", "Coordinates of k are in the reciprocal axes of the conventional cell.", "The remaining notes are on the crystal's structure and ground state.", "The gap of a halide in r²SCAN+rVV10 is typically 25 to 35% too narrow, by our tests.", "With spin–orbit coupling a gap in r²SCAN+rVV10 is usually too narrow, so it needn't be nearer the real one than the gap without."], "values": {"electron_mass_mₑ": 0.42, "electron_masses_by_direction_mₑ": {"along b": 0.22, "at 2° from the normal to the ab plane": 0.52, "at 2° from a": 1.3}, "electron_mass_within_layers_mₑ": 0.32, "electron_density_of_states_mass_mₑ": 0.63, "effective_density_of_conduction_states_at_300_K_per_cm3": 1.3e+19, "conduction_bottom_at": "zone-boundary point k = (0, 0, 0.5)", "distance_to_the_next_conduction_band_eV": 0.43, "hole_mass_mₑ": 0.95, "hole_masses_by_direction_mₑ": {"at 12° from c": 0.62, "along b": 1.3, "at 12° from the normal to the bc plane": 1.3}, "hole_mass_within_layers_mₑ": 0.85, "hole_density_of_states_mass_mₑ": 1.5, "effective_density_of_valence_states_at_300_K_per_cm3": 4.4e+19, "valence_top_at": "zone-boundary point k = (0, 0, 0.5)", "distance_to_the_next_valence_band_eV": 0.84}, "structure": {"cell": {"a": 15.551, "b": 4.188, "c": 7.291, "beta": 117.81}, "sites": [["Mg", "2a", 0, 0, 0], ["Ge", "2d", 0, 0.5, 0.5], ["I", "4i", 0.1247, 0, 0.7985], ["I", "4i", 0.3775, 0, 0.7173]], "relaxed_in": "r²SCAN+rVV10", "starting_structure": "a calculated one from the Alexandria database"}, "ground_state": {"method": "r²SCAN+rVV10", "program": "dft", "energy_above_hull_meV_per_atom": 3, "magnetic_order": "none"}, "run_times": {"this_property": ["r²SCAN+rVV10 single point with band energies, 3 runs (6 atoms, 48 k-points): from 4 s (bands at 1 k-point) to 7 s (bands at 72 k-points) on 4 vCPUs (AMD EPYC), summing to 17 s.", "r²SCAN+rVV10 single point with band energies, 4 runs (6 atoms, 48 k-points): from 5 s (bands at 257 k-points) to 12 s (bands at 320 k-points) on 16 vCPUs, summing to 37 s.", "BoltzTraP2, band interpolation and Boltzmann transport (6 atoms, 2 bands, 599 irreducible k-points): 21 s on 4 vCPUs (Intel Xeon).", "Together these used 12 vCPU-minutes."]}}